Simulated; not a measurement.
{"formula": "Ni2CoAl", "space_group": "I4/mmm", "property": "electric field gradients and quadrupole couplings", "method": {"name": "r²SCAN", "program": "our DFT code", "known_error": "In our tests on 74 crystals, none a known magnet or with a U, 83 quadrupole couplings lay typically 10% from the measured ones, but small ones can be far off, and in four salts with nearly degenerate d orbitals Fe's Mössbauer splittings were mostly 1.6 to 3 times too large."}, "notes": ["The gradients are for atoms at rest. Vzz is the tensor's principal value of largest size. A coupling is the size of eQVzz/h, for the isotope's tabulated quadrupole moment Q (Stone, IAEA, INDC(NDS)-0833, 2021).", "The gradient at Ni is less sure than the known error says. In our repeats of gradients over 0.3 × 10²¹ V/m² that passed our other checks, our DFT code's and VASP's sizes differed by over a quarter at 17 of 48 sites of Ni and 12 of 44 of Ir, against 4% of all others.", "The gradients are those of the magnetic state, whose order, uneven filling of the orbitals or slight distortion can give a site a gradient or an asymmetry that the structure's symmetry forbids. Where it makes a site's atoms differ, the largest is given. An NQR line leaves out the hyperfine field of that order, which would split it.", "The remaining notes are on the crystal's structure and ground state.", "r²SCAN puts the magnetic metals Cr, Fe and Co too low in energy beside many of their compounds, so one that has been made can seem unstable, most of all where that element is among its competing phases.", "r²SCAN can give a metal moments that are too large, or that the real one lacks, and can choose the wrong order."], "caution": "Some of these results are doubtful; see the notes after them.", "values": {"sites": {"Ni": {"Vzz_1e21_V_per_m2": 1.14, "asymmetry": 0.0, "isotope": "61Ni", "quadrupole_coupling_size_MHz": 4.46, "highest_NQR_line_MHz": 2.23}, "Co": {"Vzz_1e21_V_per_m2": -3.1, "asymmetry": 0.0, "isotope": "59Co", "quadrupole_coupling_size_MHz": 31.5, "highest_NQR_line_MHz": 6.75}, "Al": {"Vzz_1e21_V_per_m2": -0.06, "asymmetry": 0.0, "Vzz_axis": "along c", "isotope": "27Al", "quadrupole_coupling_size_MHz": 0.22, "highest_NQR_line_MHz": 0.066}}}, "structure": {"cell": {"a": 3.589, "c": 6.927}, "sites": [["Ni", "4d", 0, 0.5, 0.25], ["Co", "2a", 0, 0, 0], ["Al", "2b", 0, 0, 0.5]], "relaxed_in": "r²SCAN", "starting_structure": "a calculated one from the Alexandria database"}, "ground_state": {"method": "r²SCAN", "program": "our DFT code", "energy_above_hull_meV_per_atom": 80, "magnetic_order": "ferromagnetic"}, "notes_on_the_results": {"notes": ["By Löwdin's projections, Al's p orbital along the axis of Vzz holds 0.93 electrons, and the two across it 0.88 each on average. These counts move charge from anions to cations, so they compare only between sites with like neighbours, and to about 0.03 electron. In our tests an imbalance of under 0.2 electron followed the gradient poorly.", "At Ni and Co, a coarser mesh of k-points may change the gradient by up to a quarter, or by 0.04 × 10²¹ V/m² where it is small."]}, "run_times": {"this_property": ["Our DFT code, r²SCAN single point with electric field gradients, 2 runs (4 atoms, spin-polarised): 40 s (9,216 k-points) and 4.0 min (23,328 k-points) on 16 vCPUs (Intel Xeon).", "Our DFT code, r²SCAN single point (4 atoms, 4,800 k-points, spin-polarised): 2.4 min on 4 vCPUs (Intel Xeon).", "Together these used 83 vCPU-minutes."]}}